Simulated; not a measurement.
{"title": "HF turning OH into H₂O, with a second HF as the proton's relay, on hydroxylated wurtzite ZnO(0001), with 5.6 bridging OH per nm²", "sort": "an anion's removal by an acid", "process": "chemical etching, by neutral molecules or atoms in a vacuum, with no ions, light or solvent", "equation": "*Zn + *OH + HF(g) + HF(g) → *Zn–F + HF(g) + H₂O(g)", "notation": "A star marks an atom that is bound to the rest of the solid, a dot a dangling bond, and (g) one molecule or atom in the gas.", "surface": "hydroxylated wurtzite ZnO(0001), with 5.6 bridging OH per nm².", "molecules": ["HF, hydrogen fluoride"], "series": [{"series": "A molecule parts over two of the surface's atoms (the etchant: HF; the surface: hydroxylated wurtzite ZnO(0001), with 5.6 bridging OH per nm²; the atoms to which its halves are drawn: Zn and OH)", "what_changes": "the proton's relay", "here": "HF"}, {"series": "A molecule parts over two of the surface's atoms (the etchant: HF; the proton's relay: HF; the atoms to which its halves are drawn: a cation and OH)", "what_changes": "the surface and its site", "here": "hydroxylated wurtzite ZnO(0001), with 5.6 bridging OH per nm²; Zn and OH"}], "method": {"slab": "The slab was cut from the bulk crystal, with 4 bilayers, of which the lowest 2 are held. It has one OH for every two top Zn, at places that were sought with the learned potential PET-MAD and ranked in r²SCAN+rVV10. Its back has H on half of the O, which fills its bands. For this record DFT relaxed all but the 54 held atoms of the slab's 114 (Zn₄₈H₁₂O₅₄), in a periodic cell of 11.17 by 11.17 Å at 120° (1.08 nm²) that is 25 Å high. The cell's sides and the held atoms' places were set beforehand, with our DFT code, another plane-wave PAW code.", "dft": "Plane-wave PAW DFT in VASP 6.6.1, with a cutoff of 500 eV, the Γ point alone, Gaussian smearing of 0.01 eV and a dipole correction. Each gas is one molecule in a box, at the same cutoff. The PAW datasets are VASP's F_GW_new, H_GW, O_GW_new and Zn_GW, whose projectors are applied in real space on slabs. Structures were converged on r²SCAN+rVV10's own forces, to 0.03 eV/Å unless a doubt says otherwise, by our optimiser, in which a learned potential only chooses the next point. Each energy is then a single point from a fresh start, with its total moment held at a whole number. Where a closed shell on a slab had orbitals that polarise easily, or a narrow gap, a start with opposed moments was tried too, and a triplet if that won, if the gap was narrow or, in r²SCAN+rVV10, if one atom had filled and empty levels close together. A molecule with a small gap was tried at other total moments. Other methods began from r²SCAN+rVV10's moments, and on a slab kept an open shell's total. The lowest state is given, and that search can miss a lower one. The values in HSE06-D3(BJ), rev-vdW-DF2 and RPBE are such single points on r²SCAN+rVV10's structures, and not those methods' own minima or saddles. RPBE has no dispersion term, so can put a state that dispersion binds, as it does a large adsorbed molecule, far too high. Short launches in RPBE start each run, seed its spins, and print the charges of r²SCAN+rVV10's orbitals, which they then hold still. Their energies and forces, of which VASP can warn, aren't used. HSE06's exact exchange is on VASP's coarser grid (PRECFOCK = Fast), which by an estimate puts about 1% of such cases off by 0.02 to 0.05 eV, or over 10% of a small value.", "search": "Paths were searched with the potential PET-MAD (PET-MAD-S 1.6, learned from r²SCAN without spin), with D3(BJ) added. From 5 choices of reacting atoms it relaxed 179 poses with the bonds half made, tried to climb from 29 of them to saddles, and drove the bonds from 16 other starts, and found 3 paths, repeats included. The choices were of these sorts: over two bonded atoms; over two atoms that aren't bonded. 3 of the lowest paths were then tried in DFT. The record gives one that runs downhill from the gas if there is one, and otherwise the lowest, preferring those without side reactions. Each saddle has a negative curvature in DFT, and was followed down on both sides. A lower path, or another reaction altogether, may exist. Any barrier between the gas and the path's start wasn't searched for in DFT. Beside those counts, a second search from 40 new starts, with another learned potential, offered DFT two further paths. The path that is given came from it. The lowest product was also sought by a second search, from new starts.", "zero_point_terms": "They are harmonic, from the vibrations of 19 atoms at and around the reacting bonds, with all the others held. DFT's are from central differences of 0.03 Å, which soften the turning of an X–H, so that a free H₂'s or HF's reads up to about 200i cm⁻¹. "}, "known_errors": ["This sort of step hasn't been checked against measurements. Where 17 saddles from the same search were set against experiments, mostly for small molecules on silicon and metals, r²SCAN+rVV10's energy from the gas was off by 0.38 eV on average (70% of their mean size), and too low in 16. These checks, and any counts of repeated searches, are from calculations in our DFT code, another code. The quickest 26 of 28 steps that were searched afresh in both codes had the same sort of outcome, though in one a search found only a part of the path. Their r²SCAN+rVV10 barriers and other energies differed by a mean 0.018 eV (under 2%), and by at most 0.05 eV but for two reaction energies (0.13 and 0.28 eV), whose searches probably found different products. The other 2 weren't compared.", "In a random 44 steps with a whole barrier, a harder search from another seed moved that by a mean 0.04 eV (3%), and lowered no highest saddle by over 0.05 eV, but in two it found only a barrier 0.3 or 0.5 eV (5 or 48%) higher. Of eight with a partial or stray path, it lowered one by 1.05 eV (75% of those barriers' mean). Of 11 with no barrier, it gave a saddle in one. ", "Energies are electronic ones, extrapolated to no smearing, with no zero-point, thermal or entropy terms and no spin–orbit coupling. They hold for this slab and coverage, and the slab's size wasn't varied for this case."], "doubts": ["The slab is undoped, so the field of the crystal's spontaneous polarisation isn't screened by carriers.", "Some of these results are doubtful; see the notes after them."], "reacting_bonds": {"mechanism_searched": "The molecule's F goes to Zn. Its H goes to OH, which leaves as H₂O. The proton goes by way of a second HF, which takes it and gives up one of its own.", "site_and_mechanism": "over two bonded atoms", "bonds_to_form": ["Zn91–F115", "F117–H116", "O105–H118"], "bonds_to_break": ["F115–H116", "F117–H118"], "bonds_free_to_break_or_stay": ["O105–Zn91", "O105–Zn94", "O105–Zn99"]}, "outcome": "One saddle was found on the path. The step's largest rise is from the path's start to the products apart. The path's end is barely a minimum, and would hardly last.", "values": [{"quantity": "barrier, for a later part of the step", "definition": "The energy of the saddle less that of the path's start.", "eV": {"r²SCAN+rVV10": 0.16, "HSE06-D3(BJ)": 0.18, "rev-vdW-DF2": 0.17, "RPBE": 0.16}, "agreement": "The slab's 3 methods with dispersion span 0.02 eV, or 12% of r²SCAN+rVV10's value.", "zero_point_term_to_add_eV": {"r²SCAN+rVV10": -0.02}}, {"quantity": "saddle's energy from the gas, for a later part of the step", "definition": "The energy of the saddle less that of the reactants apart. It's negative where the saddle lies below the gas's level.", "eV": {"r²SCAN+rVV10": -2.56, "HSE06-D3(BJ)": -2.4, "rev-vdW-DF2": -2.26, "RPBE": -1.6}, "agreement": "The slab's 3 methods with dispersion agree on the sign, and span 0.30 eV, or 12% of r²SCAN+rVV10's value. RPBE, without dispersion, has the same sign as r²SCAN+rVV10.", "zero_point_term_to_add_eV": {"r²SCAN+rVV10": 0.2}}, {"quantity": "reverse barrier, for a part of the step", "definition": "The energy of the saddle less that of the path's end.", "eV": {"r²SCAN+rVV10": 0.0, "HSE06-D3(BJ)": 0.02, "rev-vdW-DF2": 0.02, "RPBE": 0.04}, "agreement": "The slab's 3 methods with dispersion span 0.02 eV.", "zero_point_term_to_add_eV": {"r²SCAN+rVV10": -0.02}}, {"quantity": "largest rise", "definition": "Each method's own largest rise from one state to a later one, between the reactants and the products, among the states that it calculated. In r²SCAN+rVV10 it's from the path's start to the products apart.", "eV": {"r²SCAN+rVV10": 2.3, "HSE06-D3(BJ)": 2.16, "rev-vdW-DF2": 2.06, "RPBE": 1.27}, "agreement": "The slab's 3 methods with dispersion span 0.24 eV, or 10% of r²SCAN+rVV10's value.", "zero_point_term_to_add_eV": {"r²SCAN+rVV10": -0.19}}, {"quantity": "reaction energy", "definition": "The energy of the products apart less that of the reactants apart. It's negative where the step releases energy. The surface after was relaxed from this path's end, and may not be in its lowest form.", "eV": {"r²SCAN+rVV10": -0.43, "HSE06-D3(BJ)": -0.42, "rev-vdW-DF2": -0.37, "RPBE": -0.49}, "agreement": "The slab's 3 methods with dispersion agree on the sign, and span 0.06 eV, or 14% of r²SCAN+rVV10's value. RPBE, without dispersion, has the same sign as r²SCAN+rVV10.", "zero_point_term_to_add_eV": {"r²SCAN+rVV10": 0.03}}, {"quantity": "reaction energy to the lowest product found", "definition": "The same equation's energy, to the lowest product of a separate search over sites and conformers, which a learned potential proposed and DFT relaxed. No path to that product was calculated. This case's series take this value. Its route or site: over two bonded atoms. In it Zn92 is bonded to O85, O83, O80, O106 and F115; Zn95 is bonded to O88, O83, O81, O107 and F115; Zn97 is bonded to O85, O88, O79 and F115; F115 is bonded to Zn97, Zn95 and Zn92.", "eV": {"r²SCAN+rVV10": -0.5, "HSE06-D3(BJ)": -0.49, "rev-vdW-DF2": -0.47, "RPBE": -0.58}, "agreement": "The slab's 3 methods with dispersion agree on the sign, and span 0.03 eV, or 6% of r²SCAN+rVV10's value. RPBE, without dispersion, has the same sign as r²SCAN+rVV10."}, {"quantity": "reaction energy before anything leaves", "definition": "The energy of the path's end less that of the reactants apart.", "eV": {"r²SCAN+rVV10": -2.56, "HSE06-D3(BJ)": -2.42, "rev-vdW-DF2": -2.28, "RPBE": -1.64}, "agreement": "The slab's 3 methods with dispersion agree on the sign, and span 0.28 eV, or 11% of r²SCAN+rVV10's value. RPBE, without dispersion, has the same sign as r²SCAN+rVV10.", "zero_point_term_to_add_eV": {"r²SCAN+rVV10": 0.22}}, {"quantity": "desorption energy of what leaves", "definition": "The energy of the products apart less that of the path's end. It includes the surface's relaxation afterwards, and no barrier to it was searched for.", "eV": {"r²SCAN+rVV10": 2.14, "HSE06-D3(BJ)": 2.0, "rev-vdW-DF2": 1.91, "RPBE": 1.15}, "agreement": "The slab's 3 methods with dispersion agree on the sign, and span 0.23 eV, or 11% of r²SCAN+rVV10's value. RPBE, without dispersion, has the same sign as r²SCAN+rVV10.", "zero_point_term_to_add_eV": {"r²SCAN+rVV10": -0.19}}], "states": {"about": "All of these are r²SCAN+rVV10's, unless a key names another method. An atom's number is its place in the cell, and a bonded neighbour is any atom within about 1.3 times the sum of the covalent radii, which at a saddle can be a mere contact. Energies count from the surface before the step, with any arriving gas far away. An imaginary wavenumber is from DFT's curvature along a direction that the optimiser's model gave, so its size is roughly a lower limit. Stiff vibrations are the harmonic ones above 1300 cm⁻¹, of the atoms around the reacting bonds alone. A slab's gap and edges are those of the whole thin slab at its k-points, surface states and underside included, so they aren't the material's own. Where a molecule has no bound empty level, its LUMO is a state of its box. The dipole is the whole cell's, and is positive where its positive end is on top. Bader's charges are from VASP's smooth valence density, in basins that critic2 found, and in tests lay up to 0.23 e from those of our DFT code (about 6% of Si's, and 10% of H's). ", "in_order": [{"state": "the surface before the step", "is": "a minimum", "lengths_Å": {"O105–Zn91": 2.2, "O105–Zn94": 2.2, "O105–Zn99": 2.1}, "stiff_vibrations_per_cm": [3816, 3816, 3817], "bonded_neighbours_Å": {"Zn91": "O87 1.98, O82 2.05, O79 2.06, O105 2.20, O108 2.20", "Zn94": "O90 1.98, O80 2.06, O82 2.06, O105 2.20, O106 2.20", "Zn99": "O87 1.94, O90 1.94, O81 1.95, O105 2.10", "O105": "H111 0.96, Zn99 2.10, Zn94 2.20, Zn91 2.20"}, "bader_charges_e": {"Zn91": 1.32, "Zn94": 1.32, "Zn99": 1.26, "O105": -1.31}, "gap_eV": {"r²SCAN+rVV10": 1.53, "HSE06-D3(BJ)": 2.82}, "band_edges_from_the_vacuum_eV": {"r²SCAN+rVV10": {"highest_filled": -4.21, "lowest_empty": -2.67}, "HSE06-D3(BJ)": {"highest_filled": -4.97, "lowest_empty": -2.14}}, "dipole_e_Å": 0.35}, {"state": "the first arriving gas", "is": "a molecule of HF", "lengths_Å": {"F115–H116": 0.92}, "stiff_vibrations_per_cm": [4055], "bonded_neighbours_Å": {"F115": "H116 0.92", "H116": "F115 0.92"}, "bader_charges_e": {"F115": -0.77, "H116": 0.77}, "homo_lumo_gap_eV": {"r²SCAN+rVV10": 9.72, "HSE06-D3(BJ)": 10.73}}, {"state": "the second arriving gas", "is": "a molecule of HF", "lengths_Å": {"F117–H118": 0.92}, "stiff_vibrations_per_cm": [4055], "bonded_neighbours_Å": {"F117": "H118 0.92", "H118": "F117 0.92"}, "bader_charges_e": {"F117": -0.77, "H118": 0.77}, "homo_lumo_gap_eV": {"r²SCAN+rVV10": 9.72, "HSE06-D3(BJ)": 10.73}}, {"state": "the path's start", "is": "a minimum", "energy_eV": -2.72, "lengths_Å": {"Zn91–F115": 3.51, "F117–H116": 1.28, "O105–H118": 0.98, "F115–H116": 1.04, "F117–H118": 1.74, "O105–Zn91": 3.48, "O105–Zn94": 3.31, "O105–Zn99": 2.07}, "stiff_vibrations_per_cm": [1688, 2014, 2987, 3450, 3788, 3819], "bonded_neighbours_Å": {"Zn91": "O87 1.98, O79 1.99, O82 2.07, O108 2.29, F117 2.07", "Zn94": "O90 1.97, O82 1.98, O80 1.99, O106 2.14", "Zn99": "O81 1.92, O87 1.93, O90 1.95, O105 2.07", "O105": "H118 0.98, H111 1.01, Zn99 2.07", "F115": "H116 1.04, Zn100 2.24", "H116": "F115 1.04", "F117": "Zn91 2.07", "H118": "O105 0.98"}, "bader_charges_e": {"Zn91": 1.33, "Zn94": 1.29, "Zn99": 1.27, "O105": -1.34, "F115": -0.81, "H116": 0.75, "F117": -0.79, "H118": 0.68, "sum over the atoms from the gas": -0.17}, "gap_eV": {"r²SCAN+rVV10": 1.59, "HSE06-D3(BJ)": 2.9}, "dipole_e_Å": -0.19, "other_bonds_since_the_reactants": "Zn91–F117 and Zn100–F115 formed, and Zn92–O106 parted"}, {"state": "the saddle", "is": "a saddle", "energy_eV": -2.56, "lengths_Å": {"Zn91–F115": 2.46, "F117–H116": 1.04, "O105–H118": 0.98, "F115–H116": 1.28, "F117–H118": 1.79, "O105–Zn91": 3.61, "O105–Zn94": 3.31, "O105–Zn99": 2.07}, "angles_deg": {"H116–F115–Zn91": 72, "O105–Zn91–F115": 101, "F115–H116–F117": 170, "H118–F117–H116": 146, "F117–H118–O105": 161, "Zn91–O105–H118": 47, "Zn94–O105–H118": 82, "Zn99–O105–H118": 112}, "stiff_vibrations_per_cm": [1679, 2037, 2936, 3576, 3791, 3805], "bonded_neighbours_Å": {"Zn91": "O79 1.98, O87 1.99, O82 2.04, O108 2.16", "Zn94": "O90 1.96, O82 1.98, O80 1.99, O106 2.13", "Zn99": "O81 1.92, O87 1.93, O90 1.95, O105 2.07", "O105": "H118 0.98, H111 1.01, Zn99 2.07", "F115": "Zn100 2.24", "H116": "F117 1.04", "F117": "H116 1.04", "H118": "O105 0.98"}, "bader_charges_e": {"Zn91": 1.32, "Zn94": 1.28, "Zn99": 1.28, "O105": -1.34, "F115": -0.8, "H116": 0.75, "F117": -0.82, "H118": 0.68}, "gap_eV": {"r²SCAN+rVV10": 1.58, "HSE06-D3(BJ)": 2.89}, "dipole_e_Å": -0.18, "other_bonds_since_the_reactants": "Zn100–F115 formed, and Zn92–O106 parted"}, {"state": "the path's end", "is": "a minimum", "energy_eV": -2.56, "lengths_Å": {"Zn91–F115": 2.29, "F117–H116": 1.02, "O105–H118": 0.98, "F115–H116": 1.33, "F117–H118": 1.8, "O105–Zn91": 3.62, "O105–Zn94": 3.31, "O105–Zn99": 2.07}, "stiff_vibrations_per_cm": [1681, 2340, 2937, 3564, 3791, 3803], "bonded_neighbours_Å": {"Zn91": "O79 1.99, O87 2.00, O82 2.05, O108 2.17, F115 2.29", "Zn94": "O90 1.96, O82 1.97, O80 1.99, O106 2.13", "Zn99": "O81 1.92, O87 1.93, O90 1.95, O105 2.07", "O105": "H118 0.98, H111 1.01, Zn99 2.07", "F115": "Zn100 2.28, Zn91 2.29", "H116": "F117 1.02", "F117": "H116 1.02", "H118": "O105 0.98"}, "bader_charges_e": {"Zn91": 1.33, "Zn94": 1.28, "Zn99": 1.28, "O105": -1.33, "F115": -0.8, "H116": 0.75, "F117": -0.82, "H118": 0.67}, "gap_eV": {"r²SCAN+rVV10": 1.59, "HSE06-D3(BJ)": 2.89}, "dipole_e_Å": -0.2, "other_bonds_since_the_reactants": "Zn100–F115 formed, and Zn92–O106 parted"}, {"state": "the surface after the step", "is": "a minimum", "lengths_Å": {"Zn91–F115": 2.11}, "stiff_vibrations_per_cm": [3806, 3818], "bonded_neighbours_Å": {"Zn91": "O79 2.00, O87 2.06, O82 2.07, O108 2.17, F115 2.11", "Zn94": "O82 1.97, O90 1.98, O80 2.01, O106 2.04", "Zn99": "O81 1.88, O90 1.89, O87 1.89", "F115": "Zn91 2.11, Zn100 2.19, Zn97 2.20"}, "bader_charges_e": {"Zn91": 1.34, "Zn94": 1.28, "Zn99": 1.22, "F115": -0.8}, "gap_eV": {"r²SCAN+rVV10": 1.56, "HSE06-D3(BJ)": 2.87}, "band_edges_from_the_vacuum_eV": {"r²SCAN+rVV10": {"highest_filled": -4.83, "lowest_empty": -3.26}, "HSE06-D3(BJ)": {"highest_filled": -5.63, "lowest_empty": -2.76}}, "dipole_e_Å": -0.02, "other_bonds_since_the_reactants": "Zn97–F115 and Zn100–F115 formed, and Zn92–O106 parted"}, {"state": "the first leaving gas", "is": "a molecule of HF", "lengths_Å": {"F117–H116": 0.92}, "stiff_vibrations_per_cm": [4051], "bonded_neighbours_Å": {"H116": "F117 0.92", "F117": "H116 0.92"}, "bader_charges_e": {"H116": 0.76, "F117": -0.76}, "homo_lumo_gap_eV": {"r²SCAN+rVV10": 9.72, "HSE06-D3(BJ)": 10.72}}, {"state": "the second leaving gas", "is": "a molecule of H₂O", "lengths_Å": {"O105–H118": 0.96}, "stiff_vibrations_per_cm": [1628, 3778, 3882], "bonded_neighbours_Å": {"O105": "H118 0.96, H111 0.96", "H118": "O105 0.96"}, "bader_charges_e": {"O105": -1.23, "H118": 0.63}, "homo_lumo_gap_eV": {"r²SCAN+rVV10": 7.2, "HSE06-D3(BJ)": 7.97}}]}, "structures": {"about": "Positions in Å of the reacting groups and the atoms that hold them, with the vacuum along +z. The minima and saddles are r²SCAN+rVV10's. The slab is periodic in its plane, so two bonded atoms may be printed a cell apart.", "the path's start": "O79 1.84 -0.13 14.96; O80 1.79 6.52 14.99; O81 -3.86 3.21 14.85; O82 1.72 3.20 14.93; O87 -0.98 1.61 14.71; O90 -1.03 4.71 14.60; Zn91 0.80 1.46 15.56; Zn94 0.75 4.86 15.41; Zn99 -1.99 3.16 15.28; Zn100 3.66 3.20 15.50; O105 -1.53 3.38 17.29; O106 -0.53 5.76 16.86; O108 -0.32 -0.17 16.71; H111 -1.19 4.33 17.31; F115 2.70 3.73 17.45; H116 1.89 3.08 17.49; F117 0.91 2.26 17.46; H118 -0.72 2.86 17.49", "the saddle": "O79 1.85 -0.18 14.88; O80 1.78 6.52 14.99; O81 -3.86 3.21 14.87; O82 1.70 3.22 15.00; O87 -0.95 1.64 14.69; O90 -1.05 4.73 14.59; Zn91 0.86 1.43 15.49; Zn94 0.72 4.89 15.41; Zn99 -1.99 3.16 15.27; Zn100 3.65 3.07 15.51; O105 -1.56 3.40 17.29; O106 -0.56 5.76 16.88; O108 -0.21 -0.04 16.67; H111 -1.21 4.34 17.31; F115 2.82 1.60 16.98; H116 1.80 2.05 17.60; F117 0.89 2.41 17.96; H118 -0.79 2.87 17.56", "the path's end": "O79 1.85 -0.21 14.86; O80 1.78 6.53 14.99; O81 -3.86 3.20 14.88; O82 1.70 3.23 14.99; O87 -0.93 1.64 14.69; O90 -1.05 4.73 14.59; Zn91 0.90 1.42 15.49; Zn94 0.72 4.90 15.40; Zn99 -1.98 3.15 15.28; Zn100 3.64 3.08 15.51; O105 -1.55 3.40 17.29; O106 -0.55 5.77 16.87; O108 -0.19 -0.03 16.68; H111 -1.19 4.34 17.31; F115 2.66 1.58 16.93; H116 1.70 2.07 17.71; F117 0.87 2.43 18.17; H118 -0.79 2.87 17.60"}, "notes_on_the_results": {"doubts": ["At the path's start F117–H118 parted already. No saddle was located for that, and one may lie higher.", "By the path's start O105 has already moved by over 1 Å, with Zn91–O105, Zn92–O106 and Zn94–O105 parted. No saddle was located for that, and one may lie higher."]}, "run_times": ["search for the step's paths with the learned potential PET-MAD and D3(BJ) (118 atoms): 2,982 s on 16 vCPUs (Intel Xeon).", "starts for a second search with the learned potential PET-MAD and D3(BJ) (118 atoms): 423 s on 8 vCPUs (AMD EPYC).", "searches for saddles and their ends with a learned potential, and not DFT (118 atoms): 130 s on one shared H100.", "single points on a second search's paths with the learned potential PET-MAD and D3(BJ) (118 atoms): 215 s on 4 vCPUs (AMD EPYC).", "r²SCAN+rVV10 relaxation in VASP, with the learned potential PET-MAD choosing the steps, 9 runs (113 to 114 atoms): 634 to 1,234 s each on 32 vCPUs (AMD EPYC, Intel Xeon).", "r²SCAN+rVV10 single point in VASP, after a rough start in RPBE, 12 runs (113 to 118 atoms): 491 to 766 s each on 32 vCPUs (AMD EPYC).", "r²SCAN+rVV10 relaxation of a molecule in VASP, with the learned potential PET-MAD choosing the steps, 3 runs (2 to 3 atoms): 80 to 118 s each on 8 vCPUs (AMD EPYC).", "r²SCAN+rVV10 single point of a molecule in VASP, after a rough start in RPBE, 3 runs (2 to 3 atoms): 79 to 94 s each on 8 vCPUs (AMD EPYC).", "r²SCAN+rVV10 search for saddles and their ends in VASP, with the learned potential PET-MAD choosing the steps (118 atoms): 11,974 s on 32 vCPUs (Intel Xeon).", "search for the lowest product with the learned potential PET-MAD and D3(BJ), 2 runs (116 to 118 atoms): 373 to 388 s each on 16 vCPUs (AMD EPYC).", "first guesses at the step's saddles with the learned potential PET-MAD and D3(BJ) (116 atoms): 409 s on 16 vCPUs (AMD EPYC).", "relaxations with a learned potential, and not DFT (113 atoms): 18 s on one shared H100.", "checks of the proposed structures with the learned potential PET-MAD and D3(BJ) (116 atoms): 32 s on 8 vCPUs (AMD EPYC).", "relaxations with the learned potential PET-MAD and D3(BJ) (113 atoms): 40 s on 8 vCPUs (AMD EPYC).", "rev-vdW-DF2 single point in VASP, after a rough start in RPBE, 6 runs (113 to 118 atoms): 448 to 2,134 s each on 16 vCPUs (AMD EPYC, Intel Xeon).", "RPBE single point in VASP, after a rough start in RPBE, 6 runs (113 to 118 atoms): 369 to 1,972 s each on 16 vCPUs (AMD EPYC, Intel Xeon).", "HSE06-D3(BJ) single point in VASP, after a rough start in RPBE, 6 runs (113 to 118 atoms): 860 to 1,250 s each on 32 vCPUs (AMD EPYC, Intel Xeon).", "rev-vdW-DF2 single point of a molecule in VASP, after a rough start in RPBE, 3 runs (2 to 3 atoms): 28 to 34 s each on 8 vCPUs (AMD EPYC).", "RPBE single point of a molecule in VASP, after a rough start in RPBE, 3 runs (2 to 3 atoms): 17 to 20 s each on 8 vCPUs (AMD EPYC).", "HSE06-D3(BJ) single point of a molecule in VASP, after a rough start in RPBE, 3 runs (2 to 3 atoms): 24 to 36 s each on 8 vCPUs (AMD EPYC).", "r²SCAN+rVV10 force constants by finite differences in VASP, 5 runs (113 to 118 atoms): 11,120 to 22,054 s each on 32 vCPUs (AMD EPYC, Intel Xeon).", "r²SCAN+rVV10 force constants by finite differences in VASP, 3 runs (2 to 3 atoms): 238 to 332 s each on 8 vCPUs (AMD EPYC)."]}